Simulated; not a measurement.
{"series": "Ions by the loss of OH from Ta(OH)ₙ, in the gas", "what_changes": "the number of OH ligands, n", "about": "These values are gathered from the members' own records, and the series may have further members that aren't given here. A pair of members is compared in the methods that have both. The methods disagree on it if two put it in opposite orders, each by more than any stated margin, and it's otherwise too close to tell if one is within that margin. Signs are counted likewise. A percentage is null where the mean size is within the margin. Agreement between methods doesn't show that they're right.", "quantities": [{"quantity": "the threshold at 0 K of dissociative attachment, with the electron on what is lost, in eV", "methods_and_checks": ["A threshold is the least energy that an electron has to bring for the parts at rest, with no barrier or resonance calculated, and a negative one means that the step gives out energy. Single points in PySCF, in a triple-zeta basis with diffuse functions (quadruple zeta for CCSD(T)), on ωB97X-D3(BJ) structures, with a shared spin–orbit shift and, unless the value is vertical, zero-point energy. A member may never have been made. Each ion has the lowest form that any start reached. Other isomers weren't searched for, and may lie lower. Thresholds of attachment aren't checked against measurements."], "members": [{"member": "e⁻ + Ta(OH) → Ta + OH⁻", "note": "The spin–orbit shift, which is only rough for a transition metal's ions, is 0.30 eV for this value. In the reference determinant of CCSD(T), Ta(OH) is a mixture of spins (⟨S²⟩ is 2.20, against 2.00 for a pure triplet), which makes CCSD(T) and B2GP-PLYP-D3(BJ) less sure. Its own record has more doubts.", "ωB97M-V": 2.97, "PBE0-D3(BJ)": 3.13, "r²SCAN-D4": 3.15, "B2GP-PLYP-D3(BJ)": 2.95, "CCSD(T)": 3.01}, {"member": "e⁻ + Ta(OH)2 → Ta(OH) + OH⁻", "note": "The methods disagree on the spin of Ta(OH)2: the quartet is lower in PBE0-D3(BJ), by up to 0.06 eV. The relaxed Ta(OH)2 is taken as the doublet in every method. In the reference determinant of B2GP-PLYP-D3(BJ), Ta(OH)2 is a mixture of spins (⟨S²⟩ is 1.27, against 0.75 for a pure doublet), which makes B2GP-PLYP-D3(BJ) less sure. Its own record has more doubts.", "ωB97M-V": 4.16, "PBE0-D3(BJ)": 4.21, "r²SCAN-D4": 4.45, "B2GP-PLYP-D3(BJ)": 4.22, "CCSD(T)": 4.04}, {"member": "e⁻ + Ta(OH)3 → Ta(OH)2 + OH⁻", "note": "The methods disagree on the spin of Ta(OH)2: the quartet is lower in PBE0-D3(BJ), by up to 0.06 eV. The relaxed Ta(OH)2 is taken as the doublet in every method. In the reference determinant of B2GP-PLYP-D3(BJ), Ta(OH)2 is a mixture of spins (⟨S²⟩ is 1.27, against 0.75 for a pure doublet), which makes B2GP-PLYP-D3(BJ) less sure.", "ωB97M-V": 3.52, "PBE0-D3(BJ)": 3.59, "r²SCAN-D4": 3.53, "B2GP-PLYP-D3(BJ)": 3.6, "CCSD(T)": 3.49}, {"member": "e⁻ + Ta(OH)4 → Ta(OH)3 + OH⁻", "ωB97M-V": 2.66, "PBE0-D3(BJ)": 2.88, "r²SCAN-D4": 3.03, "B2GP-PLYP-D3(BJ)": 2.67, "CCSD(T)": 2.55}], "agreement": {"margin": 0.05, "all methods": {"on_each_member's_sign": {"agree": 4, "disagree": 0}, "on_each_pair's_order": {"agree": 6, "disagree": 0}}, "PBE0-D3(BJ) against ωB97M-V": {"on_each_member's_sign": {"agree": 4, "disagree": 0}, "on_each_pair's_order": {"agree": 6, "disagree": 0}, "mean_difference": 0.125, "mean_absolute_difference_as_percent_of_the_mean_size": 3.8, "mean_absolute_difference_in_changes_between_members_as_percent_of_their_mean_size": 11.9}, "r²SCAN-D4 against ωB97M-V": {"on_each_member's_sign": {"agree": 4, "disagree": 0}, "on_each_pair's_order": {"agree": 6, "disagree": 0}, "mean_difference": 0.212, "mean_absolute_difference_as_percent_of_the_mean_size": 6.4, "mean_absolute_difference_in_changes_between_members_as_percent_of_their_mean_size": 23.6}, "B2GP-PLYP-D3(BJ) against ωB97M-V": {"on_each_member's_sign": {"agree": 4, "disagree": 0}, "on_each_pair's_order": {"agree": 6, "disagree": 0}, "mean_difference": 0.0325, "mean_absolute_difference_as_percent_of_the_mean_size": 1.3, "mean_absolute_difference_in_changes_between_members_as_percent_of_their_mean_size": 6.9}, "CCSD(T) against ωB97M-V": {"on_each_member's_sign": {"agree": 4, "disagree": 0}, "on_each_pair's_order": {"agree": 6, "disagree": 0}, "mean_difference": -0.055, "mean_absolute_difference_as_percent_of_the_mean_size": 2.3, "mean_absolute_difference_in_changes_between_members_as_percent_of_their_mean_size": 11.1}}}, {"quantity": "the threshold at 0 K of dissociative ionisation, in eV", "methods_and_checks": ["A threshold is the least energy that an electron has to bring for the parts at rest, with no barrier or resonance calculated, and a negative one means that the step gives out energy. Single points in PySCF, in a triple-zeta basis with diffuse functions (quadruple zeta for CCSD(T)), on ωB97X-D3(BJ) structures, with a shared spin–orbit shift and, unless the value is vertical, zero-point energy. A member may never have been made. Each ion has the lowest form that any start reached. Other isomers weren't searched for, and may lie lower. The check that follows covers only the members that are marked as within it. On 16 measured thresholds of dissociative ionisation (of halomethanes, three hydrides and three carbonyls), ωB97M-V is off by a mean of 0.25 eV (2.1%), which passes the limit of 3% that was set beforehand, as do its trends."], "members": [{"member": "e⁻ + Ta(OH) → Ta⁺ + OH + 2 e⁻", "note": "In the reference determinant of CCSD(T), Ta(OH) is a mixture of spins (⟨S²⟩ is 2.20, against 2.00 for a pure triplet), which makes CCSD(T) and B2GP-PLYP-D3(BJ) less sure. One determinant may give only part of the spin–orbit lowering of the free Ta⁺, so thresholds that produce it may be too high.", "ωB97M-V": 12.39, "PBE0-D3(BJ)": 12.1, "r²SCAN-D4": 12.01, "B2GP-PLYP-D3(BJ)": 12.3, "CCSD(T)": 12.43}, {"member": "e⁻ + Ta(OH)2 → Ta(OH)⁺ + OH + 2 e⁻", "note": "The methods disagree on the spin of Ta(OH)2: the quartet is lower in PBE0-D3(BJ), by up to 0.06 eV. The relaxed Ta(OH)2 is taken as the doublet in every method. In the reference determinant of B2GP-PLYP-D3(BJ), Ta(OH)2 is a mixture of spins (⟨S²⟩ is 1.27, against 0.75 for a pure doublet), which makes B2GP-PLYP-D3(BJ) less sure. Its own record has more doubts.", "ωB97M-V": 12.81, "PBE0-D3(BJ)": 12.44, "r²SCAN-D4": 12.61, "B2GP-PLYP-D3(BJ)": 12.73, "CCSD(T)": 12.77}, {"member": "e⁻ + Ta(OH)3 → Ta(OH)2⁺ + OH + 2 e⁻", "note": "The singlet of Ta(OH)2⁺ lies too close to its triplet to be sure of its spin.", "ωB97M-V": 12.31, "PBE0-D3(BJ)": 12.03, "r²SCAN-D4": 12.02, "B2GP-PLYP-D3(BJ)": 12.27, "CCSD(T)": 12.35}, {"member": "e⁻ + Ta(OH)4 → Ta(OH)3⁺ + OH + 2 e⁻", "ωB97M-V": 10.71, "PBE0-D3(BJ)": 10.63, "r²SCAN-D4": 10.71, "B2GP-PLYP-D3(BJ)": 10.66, "CCSD(T)": 10.68}], "agreement": {"margin": 0.05, "all methods": {"on_each_member's_sign": {"agree": 4, "disagree": 0}, "on_each_pair's_order": {"agree": 5, "disagree": 0, "too_close_to_tell": 1}}, "PBE0-D3(BJ) against ωB97M-V": {"on_each_member's_sign": {"agree": 4, "disagree": 0}, "on_each_pair's_order": {"agree": 6, "disagree": 0}, "mean_difference": -0.255, "mean_absolute_difference_as_percent_of_the_mean_size": 2.1, "mean_absolute_difference_in_changes_between_members_as_percent_of_their_mean_size": 13.8}, "r²SCAN-D4 against ωB97M-V": {"on_each_member's_sign": {"agree": 4, "disagree": 0}, "on_each_pair's_order": {"agree": 5, "disagree": 0, "too_close_to_tell": 1}, "mean_difference": -0.218, "mean_absolute_difference_as_percent_of_the_mean_size": 1.8, "mean_absolute_difference_in_changes_between_members_as_percent_of_their_mean_size": 19.3}, "B2GP-PLYP-D3(BJ) against ωB97M-V": {"on_each_member's_sign": {"agree": 4, "disagree": 0}, "on_each_pair's_order": {"agree": 5, "disagree": 0, "too_close_to_tell": 1}, "mean_difference": -0.065, "mean_absolute_difference_as_percent_of_the_mean_size": 0.5, "mean_absolute_difference_in_changes_between_members_as_percent_of_their_mean_size": 2.8}, "CCSD(T) against ωB97M-V": {"on_each_member's_sign": {"agree": 4, "disagree": 0}, "on_each_pair's_order": {"agree": 6, "disagree": 0}, "mean_difference": 0.0025, "mean_absolute_difference_as_percent_of_the_mean_size": 0.3, "mean_absolute_difference_in_changes_between_members_as_percent_of_their_mean_size": 4.9}}}, {"quantity": "the threshold at 0 K of dissociative attachment, with the electron on what remains, in eV", "methods_and_checks": ["A threshold is the least energy that an electron has to bring for the parts at rest, with no barrier or resonance calculated, and a negative one means that the step gives out energy. Single points in PySCF, in a triple-zeta basis with diffuse functions (quadruple zeta for CCSD(T)), on ωB97X-D3(BJ) structures, with a shared spin–orbit shift and, unless the value is vertical, zero-point energy. A member may never have been made. Each ion has the lowest form that any start reached. Other isomers weren't searched for, and may lie lower. Thresholds of attachment aren't checked against measurements."], "members": [{"member": "e⁻ + Ta(OH) → Ta⁻ + OH", "note": "In the reference determinant of CCSD(T), Ta(OH) is a mixture of spins (⟨S²⟩ is 2.20, against 2.00 for a pure triplet), which makes CCSD(T) and B2GP-PLYP-D3(BJ) less sure. One determinant may give only part of the spin–orbit lowering of the free Ta⁻, so thresholds that produce it may be too high.", "ωB97M-V": 4.9, "PBE0-D3(BJ)": 4.56, "r²SCAN-D4": 4.54, "B2GP-PLYP-D3(BJ)": 4.9, "CCSD(T)": 4.81}, {"member": "e⁻ + Ta(OH)2 → Ta(OH)⁻ + OH", "note": "The methods disagree on the spin of Ta(OH)2: the quartet is lower in PBE0-D3(BJ), by up to 0.06 eV. The relaxed Ta(OH)2 is taken as the doublet in every method. In the reference determinant of B2GP-PLYP-D3(BJ), Ta(OH)2 is a mixture of spins (⟨S²⟩ is 1.27, against 0.75 for a pure doublet), which makes B2GP-PLYP-D3(BJ) less sure.", "ωB97M-V": 5.43, "PBE0-D3(BJ)": 5.19, "r²SCAN-D4": 5.37, "B2GP-PLYP-D3(BJ)": 5.51, "CCSD(T)": 5.33}, {"member": "e⁻ + Ta(OH)3 → Ta(OH)2⁻ + OH", "note": "In the reference determinant of B2GP-PLYP-D3(BJ), Ta(OH)2⁻ is a mixture of spins (⟨S²⟩ is 2.22, against 2.00 for a pure triplet), which makes B2GP-PLYP-D3(BJ) less sure.", "ωB97M-V": 4.86, "PBE0-D3(BJ)": 4.73, "r²SCAN-D4": 4.86, "B2GP-PLYP-D3(BJ)": 4.96, "CCSD(T)": 4.79}, {"member": "e⁻ + Ta(OH)4 → Ta(OH)3⁻ + OH", "note": "In the reference determinant of B2GP-PLYP-D3(BJ), Ta(OH)3⁻ is a mixture of spins (⟨S²⟩ is 0.93, against 0.75 for a pure doublet), which makes B2GP-PLYP-D3(BJ) less sure.", "ωB97M-V": 4.48, "PBE0-D3(BJ)": 4.43, "r²SCAN-D4": 4.57, "B2GP-PLYP-D3(BJ)": 4.51, "CCSD(T)": 4.3}], "agreement": {"margin": 0.05, "all methods": {"on_each_member's_sign": {"agree": 4, "disagree": 0}, "on_each_pair's_order": {"agree": 4, "disagree": 0, "too_close_to_tell": 2}}, "PBE0-D3(BJ) against ωB97M-V": {"on_each_member's_sign": {"agree": 4, "disagree": 0}, "on_each_pair's_order": {"agree": 5, "disagree": 0, "too_close_to_tell": 1}, "mean_difference": -0.19, "mean_absolute_difference_as_percent_of_the_mean_size": 3.9, "mean_absolute_difference_in_changes_between_members_as_percent_of_their_mean_size": 33.9}, "r²SCAN-D4 against ωB97M-V": {"on_each_member's_sign": {"agree": 4, "disagree": 0}, "on_each_pair's_order": {"agree": 4, "disagree": 0, "too_close_to_tell": 2}, "mean_difference": -0.0825, "mean_absolute_difference_as_percent_of_the_mean_size": 2.6, "mean_absolute_difference_in_changes_between_members_as_percent_of_their_mean_size": 48.8}, "B2GP-PLYP-D3(BJ) against ωB97M-V": {"on_each_member's_sign": {"agree": 4, "disagree": 0}, "on_each_pair's_order": {"agree": 5, "disagree": 0, "too_close_to_tell": 1}, "mean_difference": 0.0525, "mean_absolute_difference_as_percent_of_the_mean_size": 1.1, "mean_absolute_difference_in_changes_between_members_as_percent_of_their_mean_size": 12.1}, "CCSD(T) against ωB97M-V": {"on_each_member's_sign": {"agree": 4, "disagree": 0}, "on_each_pair's_order": {"agree": 5, "disagree": 0, "too_close_to_tell": 1}, "mean_difference": -0.11, "mean_absolute_difference_as_percent_of_the_mean_size": 2.2, "mean_absolute_difference_in_changes_between_members_as_percent_of_their_mean_size": 11.8}}}]}